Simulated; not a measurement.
{"formula": "Bi2OSe2", "space_group": "Ibam", "property": "lattice thermal conductivity", "of": {"temperature_K": 300}, "method": {"name": "harmonic phonons by finite displacements in r²SCAN+rVV10", "program": "Our DFT code for the forces and phonopy 4.13 for the interpolation, with our own scripts for the force constants and sums", "known_error": "In our tests of r²SCAN, 11 of 136 crystals with a measured structure had an imaginary mode, and in 7 crystals whose lowest mode was at 20i to 73i cm⁻¹, VASP's lay within 9 cm⁻¹ of it."}, "notes": ["The vibrations are calculated without spin–orbit coupling, which can shift them with such heavy atoms.", "The remaining notes are on the crystal's structure and ground state.", "Without spin–orbit coupling, the gap in r²SCAN+rVV10 of a compound of Pb, Bi or Po can be far wider than the real one, as it is in PbTe and Bi₂Te₃.", "With spin–orbit coupling a gap in r²SCAN+rVV10 is usually too narrow, so it needn't be nearer the real one than the gap without."], "caution": "Some of these results are doubtful; see the notes after them.", "values": {"conductivity_W_per_m_K": null}, "structure": {"cell": {"a": 6.99, "b": 11.551, "c": 5.834}, "sites": [["Bi", "8j", 0.2156, 0.0925, 0], ["O", "4a", 0, 0, 0.25], ["Se", "8j", 0.1511, 0.3653, 0]], "relaxed_in": "r²SCAN+rVV10", "starting_structure": "a calculated one from the Alexandria database"}, "ground_state": {"method": "r²SCAN+rVV10", "program": "our DFT code", "energy_above_hull_meV_per_atom": 102, "magnetic_order": "none"}, "notes_on_the_results": {"notes": ["No conductivity was calculated, since the Boltzmann equation needs every phonon to be real.", "There are imaginary modes at 3 of the 5 wavevectors that were calculated. The lowest calculated mode is 54i cm⁻¹ at Γ. It has 70% of its kinetic energy on Se and 29% on Bi, and moves the atoms mostly along c. Se moves furthest. So the crystal would distort at 0 K, unless zero-point motion prevents it. Heat can make such a structure stable, which harmonic phonons can't show.", "The remaining notes are on the crystal's structure and ground state.", "Another structure of this formula, one from the Materials Project in space group P4/nmm, lies 70 meV per atom below the crystal."]}, "run_times": {"this_property": ["Our DFT code, r²SCAN+rVV10 single point (10 atoms, 128 k-points): 16 s on 4 vCPUs (AMD EPYC).", "Our DFT code, r²SCAN+rVV10 single point, 41 runs: from 11 s (10 atoms, 128 k-points) to 39 s (20 atoms, 64 k-points) on 16 vCPUs (AMD EPYC), summing to 16 min.", "Our DFT code, r²SCAN DFPT permittivity and Born charges with their ground state (10 atoms, 120 k-points, 640-point k-mesh for the density and further k-points of its own for the field's response): 89 s on 16 vCPUs (AMD EPYC).", "phonopy, phonon spectrum and thermal properties from given force constants (10 atoms): 3 s on 4 vCPUs (AMD EPYC).", "phonopy, phonon density of states from given force constants (10 atoms): 3 s on 4 vCPUs (AMD EPYC).", "Together these used 4.6 vCPU-hours."]}}